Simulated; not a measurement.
{"formula": "Fe2Pt", "space_group": "C2/m", "property": "plasma frequency and Fermi velocity", "method": {"name": "r²SCAN", "program": "The DFT code and BoltzTraP2 26.3.1", "known_error": "In our tests on 28 metals, its plasma frequencies missed the measured ones by 13% in the median and were mostly too high, most of all in the magnets Fe and FeSn, at 1.7 and 2.6 times the measured."}, "notes": ["BoltzTraP2 interpolated the bands from 1825 irreducible k-points. The sums over the Fermi surface are at 300 K, without spin–orbit coupling. The plasma frequency is Drude's, unscreened. All electrons are taken to have one mean free path λ, which isn't calculated. Correlations that make electrons heavier are left out.", "These are the figures of the magnetic order that is given, and can change much with that order.", "The remaining notes are on the crystal's structure and ground state.", "r²SCAN puts the magnetic metals Cr, Fe and Co too low in energy beside many of their compounds, so one that has been made can seem unstable, most of all where that element is among its competing phases.", "r²SCAN can give a metal moments that are too large, or that the real one lacks, and can choose the wrong order."], "caution": "The crystal's structure or ground state is in some doubt; see the notes after the results.", "structure": {"cell": {"a": 9.315, "b": 2.838, "c": 6.396, "beta": 110.18}, "sites": [["Fe", "4i", -0.0161, 0, 0.2578], ["Fe", "4i", 0.3377, 0, 0.4362], ["Pt", "4i", 0.3378, 0, 0.8902]], "relaxed_in": "r²SCAN", "starting_structure": "a calculated one from the Alexandria database"}, "values": {"plasma_frequency_eV": 5.52, "rms_fermi_velocity_1e5_m_per_s": 4.79, "resistivity_times_mean_free_path_1e-16_ohm_m2": 11.1, "lowest_plasma_frequency_eV": 5.23, "highest_plasma_frequency_eV": 5.71, "resistivity_times_mean_free_path_along_best_axis_1e-16_ohm_m2": 9.83, "resistivity_times_mean_free_path_along_worst_axis_1e-16_ohm_m2": 14.0, "spin_polarisation_of_current_percent": 73}, "ground_state": {"method": "r²SCAN", "program": "dft", "energy_above_hull_meV_per_atom": 53, "magnetic_order": "ferromagnetic"}, "notes_on_the_results": {"notes": ["The plasma frequency is 5.71 eV at 10° from a, 5.61 along b and 5.23 at 10° from the normal to the ab plane, with a root mean square of 5.52.", "The resistivity times λ is 9.83 × 10⁻¹⁶ Ω m² at 8° from the normal to the bc plane, 10.2 along b and 14.0 at 8° from c, with a harmonic mean of 11.1.", "The mean plasma frequency is 5.13 eV for the majority spin and 2.04 eV for the minority spin, which add in squares. In these sums the two spins have 0.13 and 0.54 states per eV and atom, with root-mean-square velocities of 10.2 and 1.96 × 10⁵ m/s. With one relaxation time, the current's spin polarisation is 73%, in favour of the majority spin.", "The remaining notes are on the crystal's structure and ground state.", "The crystal's relaxation moved far from the starting structure.", "Another structure of this formula, one from Alexandria in space group I4_1/amd, lies 19 meV per atom below the crystal."]}, "run_times": {"this_property": ["r²SCAN single point with band energies, 9 runs (6 atoms, 1,152 k-points, spin-polarised): from 14 s (bands at 385 k-points) to 39 s (bands at 456 k-points) on 16 vCPUs, summing to 3.8 min.", "BoltzTraP2, band interpolation and Boltzmann transport, 3 runs (6 atoms, 12 bands): from 24 s (262 irreducible k-points) to 37 s (1,825 irreducible k-points) on 4 vCPUs (AMD EPYC), summing to 87 s.", "Together these used 66 vCPU-minutes."]}}